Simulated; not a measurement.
{"subject": "Diffusion of one Ag adatom on bare WC(0001), ending in W", "series": ["Adatoms on bare WC(0001), ending in W, in which the adatom changes", "Ag adatoms on bare faces of compounds and semiconductors, in which the substrate changes"], "substrate": "The cell has W₄₈C₃₆ and one adatom, in 10.07 × 10.07 Å at 120°, and is 24.0 Å high. The slab was cut from the bulk crystal, with 7 atomic layers, and W outermost on both sides. The lowest 3 are held at the bulk's places. Its lattice constants are r²SCAN+rVV10's. The clean slab was relaxed in each semilocal method, also from one random shake, which found nothing lower by over 0.02 eV.", "method": {"r²SCAN+rVV10": "Plane-wave PAW in the DFT code, with a cutoff of 450 eV (the middle of a smooth one), 3 × 3 k-points centred on Γ, Gaussian smearing of 0.15 eV extrapolated to zero, and a dipole correction. Sites and saddles were run without spin, unless a test of each found a lower magnetic state. Each site and saddle is converged to 0.03 eV/Å on DFT's own forces, and each saddle's DFT curvature along its path is negative or nearly zero, unless a doubt says otherwise. Forces had an SCF tolerance of 1e-6 eV an atom, which is looser than the default. Each energy had the default, and the program's search for lower electronic states.", "rev-vdW-DF2": "Converged in the same way in the same cell, with a cutoff of 420 eV. Its points began at r²SCAN+rVV10's, and it had no search of its own for other sites or paths.", "RPBE": "Converged in the same way in the same cell, with a cutoff of 420 eV. Its points began at r²SCAN+rVV10's, and it had no search of its own for other sites or paths.", "search": "The learned potential PET-MAD-S v1.6.0, corrected to this case's 12 r²SCAN+rVV10 points, proposed the structures. From 6 unlike places it found 2 sites and traced 2 paths between sites. Exchange with the surface's atoms isn't covered. Every energy here is DFT's, but which sites a saddle joins, and the stability of each point in other directions, rest on that corrected potential.", "left_out": "The energies have no zero-point or thermal part, and no spin–orbit coupling. The cell is neutral, and the surface has no defects but those named."}, "known_errors": ["Against 87 measured barriers on flat faces, mostly of metals, r²SCAN+rVV10's median error is 26% (0.08 eV), more often too high than too low, which misses our mark of 20%. Between cases that share an adatom or a substrate and differ by over 0.1 eV, it has the right order in 169 of 186 pairs, with a mean error of 47% of the mean difference. The measurements have errors too, and those of different laboratories sometimes differ severalfold. Only 9 of them aren't on metals (Ge(001), Si(001), TiO2(110), graphene), and there the median error is 31% (0.09 eV), or 26% in PBEsol.", "Against 26 measured adsorption energies of metal atoms, nearly all on metals, r²SCAN+rVV10's median error is 26% (0.53 eV; always guessing the measured median gives 15%), and it binds too strongly in 21. That misses our mark of 10%.", "A harder search from other starts, begun on another potential, was made for 19 random cases of this sort (4 slower ones, on the less symmetric faces above all, had not ended, and may do worse). It changed 1 of 18 barriers by over 0.03 eV (+0.12 eV), and 3 more had a value in only one of the searches. Rearranged structures are only met by chance, and it met one over 0.1 eV below the usual search's lowest in 4 of those cases. In one its lowest site was 0.1 eV (3%) lower.", "Thicker or wider slabs of this sort weren't tried with an adatom."], "meanings": "An adsorption energy is from the clean slab and the free atom, and is negative where the atom binds. A barrier for hopping is the highest saddle on the lowest route that was found from the adatom's lowest site to a copy of it, less that site's energy. A structure counts as rearranged, and not as a site, if an atom of the slab has left its place, or if the adatom lies over 2 Å below where it would touch the slab from above (by covalent radii).", "energies_eV": {"barrier for hopping, in the easiest direction": {"r²SCAN+rVV10": 0.163, "rev-vdW-DF2": 0.145, "RPBE": 0.114}, "adsorption energy": {"r²SCAN+rVV10": -3.107, "rev-vdW-DF2": -2.755, "RPBE": -2.175}}, "agreement_between_methods": ["The barrier for hopping spans 0.049 eV among these 3 methods, or 35% of their mean size.", "The adsorption energy spans 0.932 eV among these 3 methods, or 35% of their mean size.", "They agree on the sign of each energy that more than one of them gives."], "rates_per_second": {"about": "At 25, 100, 250 and 400 °C, for crossing one copy of that saddle from the site that its barrier counts from, by transition-state theory with no tunnelling or recrossing. Every method takes r²SCAN+rVV10's prefactors, which treat the adatom alone, on a held slab, as a quantum harmonic oscillator. The prefactors haven't been checked against measurements, and an error of 0.1 eV in a barrier changes a rate 49-fold at 25 °C and 5.6-fold at 400 °C.", "hopping, in the easiest direction": {"prefactor": "1.5e12, 1.5e12, 1.5e12, 1.5e12 (from vibrations of 1.8, 1.8 and 4.1 THz at the site, and 2.3 and 4.1 THz across the saddle)", "note": "The barrier is under 3 kT from 250 °C in RPBE, and from 400 °C in r²SCAN+rVV10 and rev-vdW-DF2. The motion is then no longer by separate hops, and the rate is only a scale.", "r²SCAN+rVV10": "2.6e9, 9.3e9, 4.0e10, 8.9e10", "rev-vdW-DF2": "5.3e9, 1.6e10, 6.0e10, 1.2e11", "RPBE": "1.8e10, 4.3e10, 1.2e11, 2.1e11", "fastest_over_slowest": "6.7, 4.6, 3, 2.3"}}, "routes_in_r²SCAN+rVV10": {"barrier for hopping, in the easiest direction": "Routes of this height span the whole plane. On the corrected potential one of them has 2 moves, of 1.7 and 1.7 Å, and advances by (2.5, 1.4) Å."}, "sites_and_saddles_in_r²SCAN+rVV10": {"lowest site": {"nearest_neighbours_A": "3 W at 2.77", "height_over_the_clean_slab's_outermost_atom_A": 2.17, "most_displaced_atom_of_the_slab": "W, by 0.05 Å", "adatom's_Bader_charge_e": -0.19, "adatom's_Hirshfeld_moment_muB": 0.0, "change_in_the_work_function_eV": -0.84, "atoms_around_the_adatom_A": "Ag 0.00 0.00 0.00; W 0.86 -1.49 -2.17; W -1.72 0.00 -2.17; W 0.86 1.49 -2.17; C 0.00 0.00 -3.50; W -1.68 -2.91 -2.17; W 3.36 0.00 -2.17; W -1.68 2.91 -2.17"}, "saddle of the hop": {"energy_over_the_lowest_site_eV": 0.163, "nearest_neighbours_A": "2 W at 2.70", "height_over_the_clean_slab's_outermost_atom_A": 2.24, "most_displaced_atom_of_the_slab": "W, by 0.05 Å", "adatom's_Bader_charge_e": -0.15, "adatom's_Hirshfeld_moment_muB": 0.0, "change_in_the_work_function_eV": -0.82, "adatom's_rough_share_of_the_motion_along_the_path": 0.99, "atoms_around_the_adatom_A": "Ag 0.00 0.00 0.00; W 1.37 -0.63 -2.24; W -1.23 0.87 -2.24; W -1.19 -2.06 -2.22; W 1.33 2.31 -2.22; C 0.49 0.85 -3.57; C 0.49 -2.06 -3.59; C -2.03 -0.61 -3.59"}, "other site 1": {"energy_over_the_lowest_site_eV": 0.103, "nearest_neighbours_A": "3 W at 2.80", "height_over_the_clean_slab's_outermost_atom_A": 2.22, "most_displaced_atom_of_the_slab": "W, by 0.03 Å", "adatom's_Bader_charge_e": -0.17, "adatom's_Hirshfeld_moment_muB": 0.0, "change_in_the_work_function_eV": -0.79, "atoms_around_the_adatom_A": "Ag 0.00 0.00 0.00; W -0.85 1.47 -2.22; W 1.71 0.00 -2.22; W -0.85 -1.48 -2.22; C 0.84 1.45 -3.57; C -1.68 0.00 -3.57; C 0.84 -1.46 -3.57; W 1.69 2.92 -2.22; W -3.37 0.00 -2.22; W 1.69 -2.92 -2.22"}}, "clean_surface": {"work_function_eV": {"r²SCAN+rVV10": 5.18, "rev-vdW-DF2": 5.11, "RPBE": 4.81}, "top_layer's_d_band_centre_from_the_Fermi_level_eV": {"r²SCAN+rVV10": {"W": 0.45}}}, "free_atom": {"moment_muB": {"r²SCAN+rVV10": 1.0, "rev-vdW-DF2": 1.0, "RPBE": 1.0}}, "run_times": ["r²SCAN+rVV10 relaxation of a clean slab (84 atoms): 477 s on 16 vCPUs (Intel Xeon).", "search for sites and paths on the learned potential PET-MAD-S v1.6.0 (85 atoms): 89 s on 8 vCPUs (AMD EPYC).", "r²SCAN+rVV10 single points that steer the search in the DFT code, 2 runs (85 atoms): 9 to 15 s each on one H100.", "search for sites and paths on the learned potential PET-MAD-S v1.6.0, corrected to the DFT points so far, 2 runs (85 atoms): 150 to 170 s each on 8 vCPUs (AMD EPYC).", "r²SCAN+rVV10 points that settle a minimum, and its search for lower states, in the DFT code, 2 runs (85 atoms): 38 s each on one H100.", "r²SCAN+rVV10 points that settle a saddle, and its search for lower states, in the DFT code (85 atoms): 42 s on one H100.", "r²SCAN+rVV10 single point of a clean slab, with the search for lower states, in the DFT code (84 atoms): 567 s on 16 vCPUs (AMD EPYC).", "r²SCAN+rVV10 states of a free atom in the DFT code (1 atoms): 28 s on 8 vCPUs (AMD EPYC).", "r²SCAN+rVV10 single points for the adatom's vibrations in the DFT code, 2 runs (85 atoms): 18 to 19 s each on one H100.", "rev-vdW-DF2 relaxation of a clean slab, 2 runs (84 atoms): 36 to 369 s each on 16 vCPUs (AMD EPYC).", "rev-vdW-DF2 single point of a clean slab, with the search for lower states, in the DFT code (84 atoms): 295 s on 16 vCPUs (AMD EPYC).", "rev-vdW-DF2 states of a free atom in the DFT code (1 atoms): 23 s on 8 vCPUs (AMD EPYC).", "rev-vdW-DF2 points that settle a minimum, and its search for lower states, in the DFT code, 2 runs (85 atoms): 33 to 41 s each on one H100.", "rev-vdW-DF2 points that settle a saddle, and its search for lower states, in the DFT code (85 atoms): 31 s on one H100.", "RPBE relaxation of a clean slab, 2 runs (84 atoms): 22 to 275 s each on 16 vCPUs (AMD EPYC).", "RPBE single point of a clean slab, with the search for lower states, in the DFT code (84 atoms): 259 s on 16 vCPUs (AMD EPYC).", "RPBE states of a free atom in the DFT code (1 atoms): 10 s on 8 vCPUs (AMD EPYC).", "RPBE points that settle a minimum, and its search for lower states, in the DFT code, 2 runs (85 atoms): 35 to 38 s each on one H100.", "RPBE points that settle a saddle, and its search for lower states, in the DFT code (85 atoms): 30 s on one H100."]}